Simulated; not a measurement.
{"formula": "Ca3Fe2Ge4", "space_group": "C2/m", "property": "orbital make-up of the electronic states", "method": {"name": "r²SCAN, with Löwdin's projections of the states", "program": "our DFT code", "known_error": "In our tests on 61 crystals, our DFT code and VASP agreed within 0.05 eV on a centre and 1 point on a share nine times in ten, but another choice of orbitals often changes a share by 10 to 60% of itself, and typically moves a centre by 0.1 eV, or by 0.3 for an early metal's d and 0.7 for a metal's p."}, "notes": ["Our DFT code projects the states on free atoms' orbitals, made orthogonal by Löwdin's method, and our own script averages over energy, so counts and shares are approximate.", "A shell's centre is the mean energy of the middle 80% of its filled states, over all its element's atoms, and its marks are the means around their 10% and 90% points. Its count includes its share of the bonds, so a formally empty shell has one too.", "Energies are from the Fermi level, and states are counted down to −12 eV, or −17 for Ge 4s and Ge 4p. A shell may have gaps between its marks, so its centre is a mean and needn't be a level. Weight in a distant band can pull a mark far out, and the centre too.", "Densities of states are of both spins, and are converged to about 5%, except beside narrow peaks and in dips. Those at the Fermi level are averaged over about 0.1 eV, so beside a steep edge they take in its tail.", "The rest of the states lies in shells that aren't named, such as most elements' outer s, or in no orbital, as between the atoms. Most metals' empty p shells aren't projected on, so their neighbours' counts and shares take in part of that weight.", "The empty d shell of Ca is projected on for the shares, and not for the counts.", "The d shell of Ca is wide enough to take in part of the neighbours' states, so its weight at the Fermi level can be too high.", "The remaining notes are on the crystal's structure and ground state.", "r²SCAN puts the magnetic metals Cr, Fe and Co too low in energy beside many of their compounds, so one that has been made can seem unstable, most of all where that element is among its competing phases.", "r²SCAN can give a metal moments that are too large, or that the real one lacks, and can choose the wrong order."], "structure": {"cell": {"a": 11.166, "b": 4.228, "c": 8.23, "beta": 107.17}, "sites": [["Ca", "2a", 0, 0, 0], ["Ca", "4i", 0.3887, 0, 0.3085], ["Fe", "4i", 0.3055, 0, 0.6352], ["Ge", "4i", 0.1081, 0, 0.4045], ["Ge", "4i", 0.2824, 0, 0.9237]], "relaxed_in": "r²SCAN", "starting_structure": "a calculated one from the Alexandria database"}, "values": {"filled_shells": {"Fe 3d": {"electrons_per_atom": 6.7, "centre_eV": -2.81, "lower_mark_eV": -4.2, "upper_mark_eV": -0.7}, "Ge 4s": {"electrons_per_atom": 1.6, "centre_eV": -8.64, "lower_mark_eV": -10.3, "upper_mark_eV": -4.6}, "Ge 4p": {"electrons_per_atom": 3.5, "centre_eV": -2.6, "lower_mark_eV": -5.2, "upper_mark_eV": -0.8}}, "states_at_the_fermi_level_per_eV_per_atom": 0.33, "mean_states_per_eV_per_atom_in_ranges_from_the_fermi_level": {"−1.5 to 0 eV": 0.55, "−0.3 to 0 eV": 0.3, "0 to 0.3 eV": 0.33, "0 to 1.5 eV": 0.56}, "shares_at_the_fermi_level_percent": {"Fe 3d": 41, "Ge 4p": 29, "Ca 3d": 20, "Ge 4s": 4, "the rest": 7}, "states_at_the_fermi_level_per_eV_per_atom_of_its_element": {"Ca 3d": 0.2, "Fe 3d": 0.61, "Ge 4s": 0.031, "Ge 4p": 0.22}}, "ground_state": {"method": "r²SCAN", "program": "our DFT code", "energy_above_hull_meV_per_atom": 81, "magnetic_order": "antiferromagnetic"}, "notes_on_the_results": {"notes": ["Within 1.5 eV of the Fermi level the density of states, per eV and atom and averaged over about 0.1 eV, is highest (0.82) at −0.55 eV. It stays above half of that from −1.53 to −0.33 eV, which reaches beyond those 1.5 eV. Within 1.5 eV of the Fermi level it is lowest (0.29) at −0.20 eV."]}, "run_times": {"this_property": ["Our DFT code, r²SCAN single point with density of states, 2 runs (9 atoms, 405 k-points, 2,601-point k-mesh for the density of states, spin-polarised): 3.8 to 5.7 min each on 16 vCPUs.", "Of these, the runs added for the analysis of the shells (methods run: r²SCAN) used 61 vCPU-minutes.", "Of these, the runs added for the analysis of the Fermi level (methods run: r²SCAN) used 91 vCPU-minutes.", "A calculation may also rest on runs that weren't added for it."]}}